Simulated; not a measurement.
{"formula": "GaAs", "space_group": "P6_3mc", "property": "point defect", "of": {"defect": "C on As's site"}, "method": {"name": "HSE06 supercell at one k-point, with the atoms held where r²SCAN left them after a search in PBEsol, and corrected for its size", "program": "VASP 6.6.1, with our DFT code for the band gap and the permittivities, and pydefect 0.10.1 for the correction", "known_error": "Only two deep acceptors' levels were checked, which were 0.06 and 0.13 eV deeper than measured."}, "notes": ["Charges from +1 to −1 were calculated, in a supercell of 48 atoms whose images lie 10.4 Å apart. There, at one mean-value k-point, away from Γ, VASP relaxed ten defect structures with PBEsol, and then, with r²SCAN, the best at each charge that the defect held. A relaxation stops, often at its first step in the second functional, once it is predicted to gain under 4 meV more in the first or 8 meV in the second, and that gain is counted. One that runs out of steps may have up to 50 meV left. The size correction (after Kumagai and Oba) uses a static permittivity of 12.7 to 13.4 by axis.", "Only the nearest neighbours are listed, so longer bonds may be left out.", "A shallow level's depth isn't the hybrid's own, since the model takes its mass and permittivity from the study in r²SCAN."], "caution": "Some of these results are doubtful; see the notes after them.", "values": {"host_band_gap_eV": 1.34, "stable_charges": [0, -1], "transition_levels": [{"charges": "0/-1", "above_valence_band_eV": 0.04, "below_conduction_band_eV": 1.31, "kind": "shallow acceptor"}]}, "measured": ["Measured on GaAs (phase not stated): defect level above the valence band 26 meV (for C, 5 K, acceptor, free-to-bound photoluminescence).", "Measured on GaAs (F-43m): defect level above the valence band 26.7 meV (for C, acceptor).", "Measured on GaAs (cubic, F-43m): defect level above the valence band 26 meV (for C, 298 K, acceptor).", "Measured on GaAs (zincblende, F-43m): defect level above the valence band 0.026 eV (for C, acceptor).", "Measured on GaAs (phase not stated): defect level above the valence band 26 meV, or 0.026 eV (for C, 5 K, acceptor, free-to-bound photoluminescence).", "Measured on GaAs (F-43m): defect level above the valence band 0.027 eV (for C, acceptor, on As site)."], "structure": {"cell": {"a": 3.994, "c": 6.587}, "sites": [["Ga", "2b", "1/3", "2/3", 0], ["As", "2b", "1/3", "2/3", 0.3739]], "relaxed_in": "r²SCAN", "starting_structure": "a calculated one from the Open Quantum Materials Database"}, "ground_state": {"method": "r²SCAN", "program": "our DFT code", "energy_above_hull_meV_per_atom": 11, "magnetic_order": "none"}, "notes_on_the_results": {"notes": ["VASP then ran HSE06 on two of the defect's structures and on the perfect cell, with the atoms held. Those are the states that were stable in r²SCAN or might become so, and the hybrid hasn't tested any other charge. The valence-band top is the perfect cell's highest level, moved by r²SCAN's step from its k-point to the true top, and the gap of 1.3 eV is HSE06's by our DFT code.", "As the Fermi level rises through the gap, the defect's charge goes from 0 to −1. (0/−1) is shallow: no deeper state of its hole was found, and a hydrogen-like model with a calculated band mass of 0.47 free-electron masses binds it by roughly 0.038 eV. No positive state was found to be stable in the gap.", "Counting from the valence-band top, the study from r²SCAN's energies, in the same gap, has (0/−1) shallow, about 0.038 eV from the valence-band top by a hydrogen-like model.", "At a charge of −1, it has 4 Ga at 2.04 to 2.07 Å, where As had 4 Ga at 2.45 Å.", "In HSE06 some of the charge is in a band at a charge of 0, so that state is left out.", "These further numbers aren't settled. A state at a charge of 0 isn't counted, since some of the charge is in a band. If it is counted, then by HSE06's own states, at 0 and −1, (0/−1) lies 0.05 eV inside the valence band. The energy of so spread a hole depends on the cell. At its one k-point, the perfect crystal's highest filled level lies 0.37 eV below the valence-band top, and the hole gains up to 0.12 eV by exchange with itself.", "The remaining notes are on the crystal's structure and ground state.", "The crystal lies 11 meV per atom above another structure of this formula, a measured one (COD 9008845) in space group F-43m.", "At its size, the gap in r²SCAN is typically 20 to 40% too narrow, by our tests, and can be under half the real one."]}, "run_times": {"this_property": ["Our DFT code, r²SCAN single point (4 atoms, 144 k-points): 5 s on 4 vCPUs (AMD EPYC).", "Our DFT code, HSE06 single point with band energies (4 atoms, 196 k-points, bands at 1 k-point): 20 s on 16 vCPUs (AMD EPYC).", "Our DFT code, r²SCAN single point with band energies (4 atoms, 320 k-points, bands at 4 k-points): 7 s on 4 vCPUs (AMD EPYC).", "Our DFT code, r²SCAN DFPT Γ-point phonons, permittivity and Born charges with their ground state (4 atoms, 320 k-points, 1,152-point k-mesh for the density and further k-points of its own for the field's response): 88 s on 4 vCPUs (AMD EPYC).", "pydefect, finite-size charge corrections, 10 runs: 2 to 3 s each on 4 vCPUs, summing to 25 s.", "Its runs, timed or not, include those on the perfect crystal, and the semilocal search for the defect's structures."]}}